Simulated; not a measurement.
{"title": "Selective deposition: H₂ [hydrogen] on what Mo(NMe₂)₄ [tetrakis(dimethylamido)molybdenum] leaves on wurtzite CoO(0001) with 5.7 bridging OH per nm² (a model of cobalt's native oxide)", "notation": "A star marks what is bound to the surface. NMe₂ is dimethylamido. Where an atom is called the face's, it may be the fragment's.", "series": [{"series": "Selective deposition: H₂ [hydrogen] on what Mo(NMe₂)₄ [tetrakis(dimethylamido)molybdenum] leaves on each surface", "what_changes": "the surface"}, {"series": "Selective deposition: H₂ [hydrogen] on what each precursor leaves on wurtzite CoO(0001) with 5.7 bridging OH per nm² (a model of cobalt's native oxide)", "what_changes": "the precursor"}, {"series": "Selective deposition: each co-reactant on what Mo(NMe₂)₄ [tetrakis(dimethylamido)molybdenum] leaves on wurtzite CoO(0001) with 5.7 bridging OH per nm² (a model of cobalt's native oxide)", "what_changes": "the co-reactant"}], "method": {"slab": "The slab was cut from the bulk crystal, with 3 bilayers, an OH across each pair of top Co, and H on half of its back's O, so that every Co is Co(II) with four bonds. The whole slab was relaxed, and its lowest bilayer then held. An anneal with a learned potential moved half of the OH to other pairs, which r²SCAN+rVV10 found lower. Its moments are opposed, in the lowest collinear order that a search found, and its lattice is kept hexagonal. It carries the product of the fastest first reaction that was found, O–H* + Mo(NMe₂)₄ → O–Mo(NMe₂)₃* + HNMe₂. For this record DFT relaxed all but the 40 held atoms of the slab's 147 (Co₄₈MoC₆H₃₃N₃O₅₆), in a periodic cell of 12.74 by 12.74 Å at 120° (1.40 nm²) that is 27.5 Å high.", "dft": "Plane-wave PAW DFT in our DFT code, with a cutoff of 540 eV (around which the plane waves fade out), the Γ point alone, Gaussian smearing of 0.01 eV and a dipole correction. Each gas is one molecule in a box, at the same cutoff. Structures were converged on r²SCAN+rVV10's own forces, to 0.03 eV/Å unless a doubt says otherwise, by our optimiser, in which a learned potential only chooses the next point. Each energy is then a single point with a search for lower electronic states, magnetic ones included. That search keeps the slab's magnetic order. The values in HSE06-D3(BJ), optB88-vdW and rev-vdW-DF2 are such single points on r²SCAN+rVV10's structures, and not those methods' own minima or saddles. ωB97M-V was run only where r²SCAN+rVV10 gives the slab a gap of over 1.2 eV in all the states concerned.", "search_for_poses": "The bound state is the lowest unreacted one that the searches for reactions met, so only places near the reacting sites were tried.", "search_for_reactions": "The sorts of reaction were chosen by rule, from the molecule's groups and the face's sites. Each was searched with the potential PET-MAD (PET-MAD-S 1.6, learned from r²SCAN without spin), with D3(BJ) added, from many docked starts at a few sites of each kind, by climbing from half-made bonds and by driving them. A second search with a learned potential proposed further paths. DFT followed the likeliest paths of the likeliest sorts, going by their tops and by how firmly their products are held. A product is its own path's, where one was joined, and a lower one may lie at another site. A saddle has a negative curvature in DFT, and was followed down on both sides. No barrier was searched for between the gas, the bound state and a path's own start. A lower path, or another reaction altogether, may exist.", "warnings": "The optimiser's points go through the program's interface for dynamics, which can warn of a trajectory's energy whenever the search jumps to an unrelated structure. A real change of electronic state at a given structure shows against its single point, and is then listed as a doubt.", "states": "All of these are r²SCAN+rVV10's, unless a key names another method. An atom's number is its place in the cell, and a bonded neighbour is any atom within about 1.3 times the sum of the covalent radii, which at a saddle can be a mere contact. Energies count from the surface before the step, with any arriving gas far away. An imaginary wavenumber is from DFT's curvature along a direction that the optimiser's model gave, so its size is a lower limit. Atoms' moments are Hirshfeld's. A slab's gap and edges are those of the whole thin slab at its k-points, surface states and underside included, so they aren't the material's own. Where a molecule has no bound empty level, its LUMO is a state of its box. The dipole is the whole cell's, and is positive where its positive end is on top. Lists of vibrations hold the other atoms still, and so can give a smaller imaginary one. Positions are those of the molecule and the atoms that hold it, with the vacuum along +z."}, "known_errors": ["This method's transition states missed our check against measurements: r²SCAN+rVV10 put 18 of 19, mostly of small molecules on silicon and metals, lower against the gas than experiments do, and was off by 0.38 eV on average (76% of their mean size, or 3.7 decades in a rate at 250 °C), and rev-vdW-DF2 by 0.30 eV (59%). A second check judged r²SCAN+rVV10's mean errors by pass marks that we fixed beforehand. Its measurements are mostly of small molecules, and its desorptions mostly of weakly bound ones, near 200 K. The 55 free-energy barriers to desorption from metals were 22% off, mostly too high, which passes, but is no better than guessing one value for all (rev-vdW-DF2 was 30% off, mostly too low, and misses). Without Au and Ag r²SCAN+rVV10's error is 32%, which would miss. The 31 on bare oxides and graphite were 18% off, which passes (rev-vdW-DF2 was 29% off, and misses). The 20 prefactors of desorption were 1.5 decades off, mostly too high, which only just passes, but is no better than guessing one value for all. The 16 free-energy barriers to a first reaction on metals were 26% off, mostly too low, which misses (rev-vdW-DF2 was 26% off, mostly too low, and misses). The 14 free-energy barriers to a layer's decomposition on metals were 51% off, mostly too high, which misses, and is no better than guessing one value for all (rev-vdW-DF2 was 50% off, and misses). The worst was four times too high, in a perfect layer that left its fragments no free site, and 3 more layers gave no value. The 10 chances that a precursor reacts at a collision were 4.2 decades off, too high in 8, which misses, and is no better than guessing one value for all (rev-vdW-DF2 was 4.0 decades off, too high in 8, and misses). About half of those references are our estimates from the dose that saturates a face, whereas the calculation is for its best site. The 12 chances that H₂ or CH₄ reacts at a collision with a metal were 1.6 decades off, too high in 12, which passes (rev-vdW-DF2 was 1.0 decades off, too high in 10, and passes). The 43 full layers' densities were 27% off, which misses. On metals the outcome was right for 42 of 43 molecules that react on heating, and 18 of 27 that leave whole, which misses. Another 5 of its slowest cases hadn't ended. No rate was checked for a precursor of Mo, Ru or Hf, on a native oxide, or for any precursor on a layer.", "In r²SCAN+rVV10, 39 bound states moved by 0.02 eV on average (1% of the binding), and by 0.2 eV at most. The tops of 34 fastest reactions moved by 0.11 eV (11% of the barrier): four were lower by 0.1 to 0.5 eV, and three were higher, the worst by 0.8 and 1.2 eV. Once a slower reaction's top fell by 0.5 eV, which made it the fastest. Both searches share their potentials and their rules for sites, so they can miss the same path.", "Four cases with cobalt's spin, three of them on its oxide, were repeated in VASP as r²SCAN+rVV10 single points. Of their 14 energies, 12 agree within 0.03 eV (by 1% of their mean size, on average). The other two are 0.4 and 1.1 eV higher in VASP (32% and 24%), which kept another spin in the first, and probably another electronic state in the second. Two repeats on the metal didn't finish.", "Outside the rates, energies are electronic ones, extrapolated to no smearing, with no zero-point, thermal or entropy terms and no spin–orbit coupling. They hold for this slab and coverage, and the slab's size wasn't varied for this case.", "The face is one ideal slab, without steps, defects or impurities other than any that its description names, and it carries one such molecule in each cell.", "These are calculated steps on ideal slabs, and no forecast of whether or where a film grows, even where the methods agree. A rule that we built on such steps called 22 of 50 published cases of selective deposition rightly (44%), where always saying “no selectivity” gets 25.", "On the cobalt oxide, rev-vdW-DF2 and optB88-vdW nearly close the slab's gap (to 0.1 and 0.2 eV, against 0.9 in r²SCAN+rVV10 and 2.6 in HSE06-D3(BJ)), so their values there deserve less trust. For two layers' loss by heat they put the products 0.4 to 1.1 eV (18 to 36%) below r²SCAN+rVV10's, where HSE06-D3(BJ) put them 0.3 eV above."], "doubts": ["A real native oxide is disordered, has the metal beneath it, and is closer to Co(OH)₂ and rock-salt CoO, whose Co has six bonds. Wurtzite stands in for those because a rock-salt slab had several orbital states within about 0.1 eV, between which repeated runs differed. No Hubbard U is applied to Co.", "The fragment is taken as given. By r²SCAN+rVV10 at 250 °C and 10 Pa it forms at 10^4.1 s⁻¹ for each site. That first reaction has doubts of its own.", "Some of these results are doubtful; see the notes after them."], "binding": {"reference": "The binding counts from another form of the surface, 0.08 eV below the prepared one in r²SCAN+rVV10, which was met in this search, so that the surface's own rearrangement isn't taken for binding. “The surface alone” below is that form, whose levels and dipole can differ from the prepared one's.", "value": {"quantity": "adsorption energy, which is negative where it binds. With its sign turned it's the barrier to desorption, if none lies in the way of adsorption", "eV": {"r²SCAN+rVV10": -0.11, "HSE06-D3(BJ)": -0.13, "optB88-vdW": -0.12, "rev-vdW-DF2": -0.08}, "agreement": "The slab's 4 methods with dispersion agree on the sign, and span 0.05 eV, or 45% of r²SCAN+rVV10's value."}, "held_by": "no bond or hydrogen bond, going by distances", "shortest_distances_Å": {"its H to the face's O": 2.47}, "states": {"the surface alone": {"bonded_neighbours_Å": {"O105": "Mo120 1.79, Co81 1.95", "H119": "O118 0.96"}, "bader_charges_e": {"O105": -1.05, "H119": 0.57}, "moments_muB": {"cell": -2.0, "Co96": -2.56, "Co87": -2.55, "Co93": 2.55, "Co95": 2.54}, "gap_eV": {"r²SCAN+rVV10": 0.64, "HSE06-D3(BJ)": 1.2}, "band_edges_from_the_vacuum_eV": {"r²SCAN+rVV10": {"highest_filled": -3.12, "lowest_empty": -2.48}, "HSE06-D3(BJ)": {"highest_filled": -3.23, "lowest_empty": -2.03}}, "dipole_e_Å": -0.13}, "the free molecule": {"bonded_neighbours_Å": {"H148": "H149 0.74", "H149": "H148 0.74"}, "bader_charges_e": {"H148": 0.0, "H149": 0.0}, "homo_lumo_gap_eV": {"r²SCAN+rVV10": 10.91, "HSE06-D3(BJ)": 11.49}}, "the bound molecule": {"bonded_neighbours_Å": {"O105": "Mo120 1.79, Co81 1.95", "H119": "O118 0.96", "H148": "H149 0.75", "H149": "H148 0.75"}, "bader_charges_e": {"O105": -1.05, "H119": 0.57, "H148": -0.03, "H149": 0.02, "sum over the atoms from the gas": -0.01}, "moments_muB": {"cell": -2.0, "Co96": -2.56, "Co93": 2.55, "Co87": -2.55, "Co95": 2.54}, "gap_eV": {"r²SCAN+rVV10": 0.66, "HSE06-D3(BJ)": 1.21}, "dipole_e_Å": -0.14}}, "vibrations": {"method": "r²SCAN+rVV10, harmonic, with imaginary wavenumbers written as negative", "moving_atoms": "H2", "zero_point_energy_less_the_reactants_eV": 0.07, "wavenumbers_per_cm": [4332, 403, 329, 198, 178, 111]}, "positions_Å": "Co81 -0.04 1.92 12.90; O105 -0.01 1.02 14.64; O118 -3.24 -0.80 14.28; H119 -3.34 -0.03 14.85; Mo120 1.45 1.03 15.67; H148 -2.69 1.81 16.19; H149 -2.01 1.61 15.96"}, "notes_on_the_binding": ["HSE06-D3(BJ)'s values are less sure, since the program warned of the surface alone and the bound molecule (dispersion reference change)."], "reactions": [{"sort": "transfer of its hydrogen to the fragment's NMe₂", "equation": "Mo(NMe₂)₃* + H₂ → MoH(NMe₂)₂* + HNMe₂ (path 1 of 2)", "outcome": "DFT joined no sound path from the reactants to the product. A further search near the proposed top found a saddle.", "doubts": ["Some of these results are doubtful; see the notes after them."], "reference": "Its energies count from another form of the surface, 0.08 eV below the prepared one in r²SCAN+rVV10.", "values": [{"quantity": "barrier, from the bound molecule to the highest saddle", "eV": {"r²SCAN+rVV10": 0.74, "HSE06-D3(BJ)": 0.74, "optB88-vdW": 0.64, "rev-vdW-DF2": 0.58}, "agreement": "The slab's 4 methods with dispersion span 0.16 eV, or 22% of r²SCAN+rVV10's value."}, {"quantity": "energy of the highest saddle, from the reactants apart", "eV": {"r²SCAN+rVV10": 0.63, "HSE06-D3(BJ)": 0.61, "optB88-vdW": 0.53, "rev-vdW-DF2": 0.5}, "agreement": "The slab's 4 methods with dispersion agree on the sign, and span 0.13 eV, or 21% of r²SCAN+rVV10's value."}, {"quantity": "reaction energy with the by-product in the gas, from the reactants apart", "eV": {"r²SCAN+rVV10": 0.5, "HSE06-D3(BJ)": 0.16, "optB88-vdW": 0.51, "rev-vdW-DF2": 0.4}, "agreement": "The slab's 4 methods with dispersion agree on the sign, and span 0.35 eV, or 70% of r²SCAN+rVV10's value."}], "notes": ["The path was built on another form of the surface, to which the potential relaxed it. In DFT that lies 0.08 eV below the prepared one, whose place it takes as the reference.", "HSE06-D3(BJ)'s values are less sure, since the program warned of the surface before the step (dispersion reference change)."], "states": [{"state": "the saddle", "lengths_Å": {"H149–N140": 1.4, "Mo120–H148": 3.72, "H148–H149": 0.95, "Co85–N140": 3.59, "Mo120–N140": 2.08}, "imaginary_wavenumber_per_cm": 695, "bonded_neighbours_Å": {"Co85": "H148 1.68, O70 1.93, O65 1.95, O69 1.97", "Mo120": "O105 1.83, O110 2.07, N131 1.94, N122 1.96, N140 2.08", "N140": "C141 1.46, C139 1.46, Mo120 2.08", "H148": "H149 0.95, Co85 1.68", "H149": "H148 0.95"}, "bader_charges_e": {"Co85": 1.16, "Mo120": 2.29, "N140": -1.14, "H148": -0.35, "H149": 0.31}, "moments_muB": {"cell": -2.0, "Co96": -2.57, "Co94": -2.55, "Co93": 2.54, "Co87": -2.54}, "gap_eV": {"r²SCAN+rVV10": 0.2, "HSE06-D3(BJ)": 0.35}, "dipole_e_Å": 0.14}, {"state": "the surface after the step", "is": "a minimum", "lengths_Å": {"Mo120–H148": 1.7}, "bonded_neighbours_Å": {"Mo120": "H148 1.70, O105 1.75, O110 2.01, N131 1.96, N140 2.13", "H148": "Mo120 1.70"}, "bader_charges_e": {"Mo120": 2.17, "H148": -0.33}, "moments_muB": {"cell": 0.0, "Co93": 2.55, "Co88": 2.55, "Co94": -2.55, "Co95": 2.54}, "gap_eV": {"r²SCAN+rVV10": 0.44, "HSE06-D3(BJ)": 0.76}, "band_edges_from_the_vacuum_eV": {"r²SCAN+rVV10": {"highest_filled": -3.44, "lowest_empty": -3.0}, "HSE06-D3(BJ)": {"highest_filled": -3.16, "lowest_empty": -2.4}}, "dipole_e_Å": -0.52}], "vibrations_at_its_top": {"method": "r²SCAN+rVV10, harmonic, with imaginary wavenumbers written as negative", "moving_atoms": "C2H8CoN2", "zero_point_energy_less_the_reactants_eV": 0.09, "wavenumbers_per_cm": [3092, 3082, 3004, 3000, 2959, 2951, 1893, 1526, 1495, 1476, 1470, 1455, 1434, 1410, 1296, 1254, 1163, 1137, 1069, 1042, 1000, 956, 893, 835, 532, 487, 417, 384, 294, 265, 235, 232, 223, 172, 161, 106, 89, 65, -645]}, "positions_Å": {"the saddle": "O65 1.60 1.06 12.20; O69 4.84 0.77 12.38; O70 3.34 3.68 12.32; Co85 3.27 1.84 12.87; O105 -0.39 0.40 14.27; O110 1.92 -0.79 14.67; Mo120 0.54 0.24 15.83; C121 -0.73 1.39 18.31; N122 -0.68 1.38 16.86; C123 -1.53 2.40 16.30; H124 -1.76 1.20 18.66; H125 -0.43 2.36 18.71; H126 -0.08 0.62 18.73; H127 -1.56 2.32 15.21; H128 -1.18 3.41 16.56; H129 -2.55 2.31 16.68; N131 0.18 -1.39 16.83; C139 3.28 0.76 17.02; N140 2.21 1.41 16.28; C141 2.03 2.80 16.71; H148 3.59 1.92 14.52; H149 2.88 1.63 15.07", "the surface after the step": "O65 1.57 1.07 12.20; O69 4.83 0.79 12.46; O70 3.35 3.60 12.35; Co85 3.21 1.79 13.05; O105 0.06 1.70 14.83; O110 2.36 -0.49 14.49; Mo120 1.43 0.92 15.58; N131 0.82 -0.47 16.83; C139 4.44 1.39 15.66; N140 3.22 1.98 15.10; C141 3.16 3.39 15.53; H148 1.77 1.69 17.05"}, "notes_on_the_results": {"doubts": ["Its saddle is that of one stage of the reaction, and wasn't joined to the reactants and the product, so a higher one may lie on the way.", "The program warned of the electronic state or energy of the surface after the step (misaligned moment, unconfirmed state)."]}}, {"sort": "transfer of its hydrogen to the fragment's NMe₂", "equation": "Mo(NMe₂)₃* + H₂ → MoH(NMe₂)₂* + HNMe₂ (path 2 of 2)", "reacting_bonds": {"where_the_path's_search_began": "at the grafted Mo, with the molecule's hydrogen going straight to the NMe₂", "bonds_to_form": ["H149–N131", "Mo120–H148"], "bonds_to_break": ["H148–H149"], "bonds_free_to_break_or_stay": ["Mo120–N131"]}, "outcome": "One saddle was found on the path. Another proposed path has a saddle 0.29 eV lower in r²SCAN+rVV10, but was passed over, as its product was poorer or its other stages higher or not found.", "doubts": ["Some of these results are doubtful; see the notes after them."], "reference": "Its energies count from another form of the surface, 0.08 eV below the prepared one in r²SCAN+rVV10.", "values": [{"quantity": "barrier, from the bound molecule to the highest saddle", "eV": {"r²SCAN+rVV10": 1.03, "HSE06-D3(BJ)": 1.19, "optB88-vdW": 1.07, "rev-vdW-DF2": 1.0}, "agreement": "The slab's 4 methods with dispersion span 0.19 eV, or 18% of r²SCAN+rVV10's value."}, {"quantity": "energy of the highest saddle, from the reactants apart", "eV": {"r²SCAN+rVV10": 0.93, "HSE06-D3(BJ)": 1.06, "optB88-vdW": 0.95, "rev-vdW-DF2": 0.92}, "agreement": "The slab's 4 methods with dispersion agree on the sign, and span 0.14 eV, or 15% of r²SCAN+rVV10's value."}, {"quantity": "reaction energy with all the products on the surface, from the reactants apart", "eV": {"r²SCAN+rVV10": -0.13, "HSE06-D3(BJ)": -0.02, "optB88-vdW": 0.0, "rev-vdW-DF2": 0.02}, "agreement": "The slab's 4 methods with dispersion lie on both sides of zero, and span 0.15 eV, or 115% of r²SCAN+rVV10's value."}, {"quantity": "reaction energy with the by-product in the gas, from the reactants apart", "eV": {"r²SCAN+rVV10": 0.63, "HSE06-D3(BJ)": 0.42, "optB88-vdW": 0.74, "rev-vdW-DF2": 0.65}, "agreement": "The slab's 4 methods with dispersion agree on the sign, and span 0.32 eV, or 51% of r²SCAN+rVV10's value."}, {"quantity": "desorption energy of the by-product, which includes the surface's relaxation afterwards, with no barrier searched for", "eV": {"r²SCAN+rVV10": 0.76, "HSE06-D3(BJ)": 0.44, "optB88-vdW": 0.74, "rev-vdW-DF2": 0.63}, "agreement": "The slab's 4 methods with dispersion agree on the sign, and span 0.32 eV, or 42% of r²SCAN+rVV10's value."}], "notes": ["The path was built on another form of the surface, to which the potential relaxed it. In DFT that lies 0.08 eV below the prepared one, whose place it takes as the reference.", "HSE06-D3(BJ)'s values are less sure, since the program warned of the surface before the step and the adsorbed complex (dispersion reference change).", "optB88-vdW's values are less sure, since the program warned of the surface after the step (misaligned moment)."], "states": [{"state": "the saddle", "is": "a saddle", "energy_eV": 0.93, "lengths_Å": {"H149–N131": 1.31, "Mo120–H148": 2.03, "H148–H149": 1.04, "Mo120–N131": 2.12}, "angles_deg": {"H148–H149–N131": 149, "Mo120–N131–H149": 67, "H149–H148–Mo120": 74, "N131–Mo120–H148": 66}, "imaginary_wavenumber_per_cm": 1228, "bonded_neighbours_Å": {"Mo120": "O105 1.79, O110 2.08, N122 1.97, N131 2.12, N140 2.16, H149 2.02, H148 2.03", "N131": "H149 1.31, C132 1.45, C130 1.46, Mo120 2.12", "H148": "Mo120 2.03", "H149": "N131 1.31, Mo120 2.02"}, "bader_charges_e": {"Mo120": 2.27, "N131": -1.16, "H148": -0.42, "H149": 0.31}, "moments_muB": {"cell": -2.0, "Co93": 2.55, "Co96": -2.55, "Co88": 2.55, "Co87": -2.55}, "gap_eV": {"r²SCAN+rVV10": 0.57, "HSE06-D3(BJ)": 0.84}, "dipole_e_Å": -0.23}, {"state": "the path's end", "is": "a minimum", "energy_eV": -0.13, "lengths_Å": {"H149–N131": 1.01, "Mo120–H148": 1.76, "H148–H149": 2.08, "Mo120–N131": 2.3}, "bonded_neighbours_Å": {"Mo120": "H148 1.76, O105 1.87, O110 2.10, N122 1.97, N140 2.15, N131 2.30", "N131": "H149 1.01, C132 1.47, C130 1.47, Mo120 2.30", "H148": "Mo120 1.76", "H149": "N131 1.01"}, "bader_charges_e": {"Mo120": 2.14, "N131": -1.04, "H148": -0.41, "H149": 0.38}, "moments_muB": {"cell": -2.0, "Co96": -2.57, "Co85": -2.55, "Co87": -2.55, "Co88": 2.55}, "gap_eV": {"r²SCAN+rVV10": 0.7, "HSE06-D3(BJ)": 1.29}, "dipole_e_Å": -0.11}, {"state": "the surface after the step", "is": "a minimum", "lengths_Å": {"Mo120–H148": 1.7}, "bonded_neighbours_Å": {"Mo120": "H148 1.70, O105 1.76, O110 2.07, N122 1.97, N140 2.11", "H148": "Mo120 1.70"}, "bader_charges_e": {"Mo120": 2.13, "H148": -0.35}, "moments_muB": {"cell": -2.0, "Co96": -2.56, "Co87": -2.55, "Co88": 2.55, "Co93": 2.55}, "gap_eV": {"r²SCAN+rVV10": 0.67, "HSE06-D3(BJ)": 1.31}, "band_edges_from_the_vacuum_eV": {"r²SCAN+rVV10": {"highest_filled": -3.54, "lowest_empty": -2.87}, "HSE06-D3(BJ)": {"highest_filled": -3.58, "lowest_empty": -2.27}}, "dipole_e_Å": -0.43}], "notes_on_the_results": {"doubts": ["Another proposed path, which might be lower, came to nothing in DFT. The path has a hump, at which no saddle was found."]}}], "rates": {"about": "Rates are by transition-state theory, from each named method's energies on r²SCAN+rVV10's structures, with a value for each temperature. The spread is the range of the methods' logarithms. rev-vdW-DF2 and optB88-vdW are close kin, so their agreement shows little. Gases are ideal, with their translation, rigid rotation, symmetry number and spin. Calculated vibrations are r²SCAN+rVV10's harmonic ones, of the whole molecule and of the surface's light atoms that it engages. A small imaginary one counts as real, and any under 50 cm⁻¹ is raised to that. Estimated vibrations come from a rule of ours, which turns a gas's rigid motions into soft vibrations and is fitted to calculated ones, so their prefactors are only typical ones. On 919 calculated states, most of them outside that fit, it misses the free energy's thermal part by 12% on average (about 13-fold in a rate at 280 °C), and by far more with bulky ligands, so it's shifted to match a like calculated state where there is one. Every site is taken to cover 0.2 nm², to match the calculated one, to ignore its neighbours and to trap each molecule that strikes it while it's empty. Desorption follows from that by detailed balance. “At once” marks a constant over kT/h, about 10¹³ s⁻¹, where this theory fails and no spread is given. A reaction's rate is how fast an unreacted site is converted for good, if that were its only reaction. A product can fall back until its by-product leaves, or until a further step uses it up, which is assumed to take a second. Only the time that a site spends unreacted is counted, so a rate can exceed that step's. The rate includes the wait for a molecule, so it can't exceed the collisions, and methods that all reach that limit may still differ on the barrier. Tunnelling, other conformers and a weakly bound molecule's free gliding are left out, so the spread isn't the whole error. These are single steps on an ideal face, and not rates of growth.", "celsius": [150, 250, 350, 450], "gas_pressure_Pa": 10, "log10_collisions_with_a_site_per_second": [5.3, 5.2, 5.2, 5.1], "the_whole_molecule": {"vibrations": "calculated", "entropy_of_adsorption_J_per_mol_K_at_250_C_and_1_bar": -83, "desorption": {"log10_rate_constant_per_second": {"r²SCAN+rVV10": ["at once", "at once", "at once", "at once"], "rev-vdW-DF2": ["at once", "at once", "at once", "at once"], "optB88-vdW": ["at once", "at once", "at once", 13.2], "HSE06-D3(BJ)": [12.9, 13.0, 13.0, 13.1]}}, "log10_share_of_sites_taken_if_it_did_not_react": {"r²SCAN+rVV10": [-7.9, -8.0, -8.1, -8.1], "rev-vdW-DF2": [-8.2, -8.2, -8.2, -8.2], "optB88-vdW": [-7.8, -7.9, -8.0, -8.0], "HSE06-D3(BJ)": [-7.6, -7.8, -7.9, -7.9], "spread": [0.6, 0.4, 0.3, 0.3]}}, "reactions": [{"equation": "Mo(NMe₂)₃* + H₂ → MoH(NMe₂)₂* + HNMe₂ (path 1 of 2)", "vibrations": "calculated", "over_its_transition_state_from_the_bound_molecule": {"log10_prefactor_per_second_at_250_C": 11.2, "arrhenius_activation_energy_eV_at_250_C": {"r²SCAN+rVV10": 0.7, "rev-vdW-DF2": 0.54, "optB88-vdW": 0.6, "HSE06-D3(BJ)": 0.7}, "log10_rate_constant_per_second": {"r²SCAN+rVV10": [2.9, 4.5, 5.6, 6.3], "rev-vdW-DF2": [4.8, 6.0, 6.8, 7.4], "optB88-vdW": [4.0, 5.4, 6.3, 7.0], "HSE06-D3(BJ)": [2.9, 4.5, 5.5, 6.3], "spread": [1.9, 1.5, 1.3, 1.1]}}, "log10_chance_that_a_colliding_molecule_reacts_before_it_leaves": {"r²SCAN+rVV10": [-10.3, -8.7, -7.7, -6.9], "rev-vdW-DF2": [-8.7, -7.4, -6.6, -5.9], "optB88-vdW": [-9.0, -7.7, -6.8, -6.2], "HSE06-D3(BJ)": [-10.0, -8.5, -7.5, -6.7], "spread": [1.6, 1.3, 1.1, 1.0]}, "log10_rate_per_site_per_second_if_it_were_the_only_reaction": {"r²SCAN+rVV10": [-5.0, -3.5, -2.5, -1.8], "rev-vdW-DF2": [-3.4, -2.2, -1.4, -0.8], "optB88-vdW": [-3.8, -2.5, -1.6, -1.0], "HSE06-D3(BJ)": [-4.8, -3.3, -2.3, -1.6], "spread": [1.6, 1.3, 1.1, 1.0]}}, {"equation": "Mo(NMe₂)₃* + H₂ → MoH(NMe₂)₂* + HNMe₂ (path 2 of 2)", "vibrations": "calculated and estimated", "over_its_transition_state_from_the_bound_molecule": {"log10_prefactor_per_second_at_250_C": 10.8, "log10_rate_constant_per_second": {"r²SCAN+rVV10": [-1.0, 1.2, 2.8, 3.9], "rev-vdW-DF2": [-0.7, 1.5, 3.0, 4.1], "optB88-vdW": [-1.4, 0.9, 2.5, 3.7], "HSE06-D3(BJ)": [-2.9, -0.2, 1.5, 2.8], "spread": [2.2, 1.7, 1.5, 1.3]}}, "log10_rate_per_site_per_second_if_it_were_the_only_reaction": {"r²SCAN+rVV10": [-9.0, -6.8, -5.3, -4.2], "rev-vdW-DF2": [-8.9, -6.7, -5.2, -4.2], "optB88-vdW": [-9.2, -7.0, -5.5, -4.4], "HSE06-D3(BJ)": [-10.5, -8.0, -6.3, -5.1], "spread": [1.6, 1.3, 1.1, 0.9]}}]}, "notes_on_the_results": {"doubts": ["D3's coefficients for Mo switch near these structures, by a step of about 0.12 eV for each such atom, so HSE06-D3(BJ)'s values are less sure."]}, "run_times": ["r²SCAN+rVV10 relaxation in our DFT code, with the learned potential PET-MAD, given Zn for Co, choosing the steps, 8 runs (139 to 149 atoms): 607 to 4,223 s each on 16 vCPUs (AMD EPYC, Intel Xeon).", "r²SCAN+rVV10 single point in our DFT code, with a search for lower electronic states, 12 runs (139 to 149 atoms): 369 to 1,145 s each on 16 vCPUs (AMD EPYC, Intel Xeon).", "r²SCAN+rVV10 relaxation of a molecule in our DFT code, with the learned potential PET-MAD choosing the steps, 3 runs (2 to 10 atoms): 13 to 41 s each on 8 vCPUs (AMD EPYC, Intel Xeon).", "r²SCAN+rVV10 single point of a molecule in our DFT code, with a search for lower electronic states, 3 runs (2 to 10 atoms): 18 to 43 s each on 8 vCPUs (AMD EPYC, Intel Xeon).", "search for the step's paths with the learned potential PET-MAD and D3(BJ) (149 atoms): 1,124 s on 16 vCPUs (Intel Xeon).", "first guesses at the step's saddles with the learned potential PET-MAD and D3(BJ) (149 atoms): 359 s on 16 vCPUs (Intel Xeon).", "searches for saddles and their ends with a learned potential, and not DFT, 3 runs (149 atoms): 10 to 336 s each on one shared H100.", "turning groups about their bonds, with no energies: 4 s on 4 vCPUs (AMD EPYC).", "checks of the proposed structures with the learned potential PET-MAD and D3(BJ) (149 atoms): 646 s on 8 vCPUs (AMD EPYC).", "r²SCAN+rVV10 search for saddles and their ends in our DFT code, with the learned potential PET-MAD, given Zn for Co, choosing the steps, 5 runs (149 atoms): 5,760 to 20,640 s each on 16 vCPUs (AMD EPYC, Intel Xeon).", "anneals by molecular dynamics, and relaxations with a learned potential, and not DFT, 2 runs (139 atoms): 35 to 58 s each on one shared H100.", "rev-vdW-DF2 single point of a molecule in our DFT code, with a search for lower electronic states, 3 runs (2 to 10 atoms): 10 to 85 s each on 8 vCPUs (AMD EPYC, Intel Xeon).", "optB88-vdW single point of a molecule in our DFT code, with a search for lower electronic states, 3 runs (2 to 10 atoms): 10 to 90 s each on 8 vCPUs (AMD EPYC, Intel Xeon).", "HSE06-D3(BJ) single point of a molecule in our DFT code, with a search for lower electronic states, 3 runs (2 to 10 atoms): 9 to 107 s each on 8 vCPUs (AMD EPYC, Intel Xeon).", "rev-vdW-DF2 single point in our DFT code, with a search for lower electronic states, 3 runs (139 to 149 atoms): 167 to 287 s each on 16 vCPUs (AMD EPYC, Intel Xeon).", "optB88-vdW single point in our DFT code, with a search for lower electronic states, 3 runs (139 to 149 atoms): 169 to 750 s each on 16 vCPUs (AMD EPYC, Intel Xeon).", "HSE06-D3(BJ) single point in our DFT code, with a search for lower electronic states, 3 runs (139 to 149 atoms): 1,626 to 4,253 s each on 16 vCPUs (Intel Xeon).", "rev-vdW-DF2 single points on 4 structures in our DFT code, with a search for lower electronic states (149 atoms): 1,958 s on 16 vCPUs (Intel Xeon).", "optB88-vdW single points on 4 structures in our DFT code, with a search for lower electronic states (149 atoms): 1,964 s on 16 vCPUs (Intel Xeon).", "HSE06-D3(BJ) single points on 4 structures in our DFT code, with a search for lower electronic states (149 atoms): 6,487 s on 16 vCPUs (AMD EPYC).", "search for the lowest product with the learned potential PET-MAD and D3(BJ) (149 atoms): 661 s on 16 vCPUs (AMD EPYC).", "r²SCAN+rVV10 search near a path's top in our DFT code, with the learned potential PET-MAD, given Zn for Co, choosing the steps (149 atoms): 8,252 s on 16 vCPUs (Intel Xeon).", "r²SCAN+rVV10 force constants by finite differences in our DFT code, 7 runs (139 to 149 atoms): 1,751 to 4,720 s each on 16 vCPUs (Intel Xeon).", "r²SCAN+rVV10 force constants by finite differences in our DFT code, 2 runs (2 to 10 atoms): 25 to 230 s each on 8 vCPUs (AMD EPYC)."]}